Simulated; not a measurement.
{"formula": "C12H18BrNO3", "space_group": "P2_1", "property": "effective masses", "method": {"name": "r²SCAN+rVV10 without spin–orbit coupling or phonons, as the bare bands' conductivity masses, averaged over each edge's carriers at 300 K", "program": "The DFT code and BoltzTraP2 26.3.1"}, "notes": ["A carrier's mass is the harmonic mean over directions.", "The distance to the next band is the least at one k-point, among the states within 0.1 eV of the edge.", "Values are capped at 50 mₑ. A heavier mass is only rough, and the interpolation's noise can make it far too light.", "Coordinates of k are in the reciprocal axes of the conventional cell.", "The remaining notes are on the crystal's structure and ground state.", "In a crystal of molecules, the gap in r²SCAN+rVV10 was typically 35 to 45% narrower than by G₀W₀ in our tests."], "structure": {"cell": {"a": 9.829, "b": 6.13, "c": 10.593, "beta": 93.26}, "sites": [["C", "2a", 0.0105, 0, 0.1231], ["C", "2a", 0.1411, 0.3247, 0.2153], ["C", "2a", 0.1407, 0.129, 0.1327], ["C", "2a", 0.1783, 0.8704, 0.4975], ["C", "2a", 0.1846, 0.6324, 0.4565], ["C", "2a", 0.2396, 0.487, 0.5649], ["C", "2a", 0.2438, 0.1009, 0.0566], ["C", "2a", 0.2396, 0.9481, 0.9491], ["C", "2a", 0.2666, 0.6138, 0.3377], ["C", "2a", 0.2823, 0.0503, 0.8282], ["C", "2a", 0.3755, 0.274, 0.3164], ["C", "2a", 0.4206, 0.634, 0.3611], ["H", "2a", 0.0399, 0.5089, 0.9714], ["H", "2a", 0.0608, 0.5615, 0.8103], ["H", "2a", 0.0298, 0.8275, 0.1439], ["H", "2a", 0.0812, 0.5797, 0.4281], ["H", "2a", 0.118, 0.8865, 0.5805], ["H", "2a", 0.1317, 0.9724, 0.422], ["H", "2a", 0.1429, 0.864, 0.9353], ["H", "2a", 0.1723, 0.4973, 0.6432], ["H", "2a", 0.2033, 0.1661, 0.7955], ["H", "2a", 0.2435, 0.3154, 0.5372], ["H", "2a", 0.2293, 0.7323, 0.2673], ["H", "2a", 0.2801, 0.9345, 0.5221], ["H", "2a", 0.2931, 0.9284, 0.7547], ["H", "2a", 0.3339, 0.2033, 0.067], ["H", "2a", 0.3414, 0.5365, 0.6012], ["H", "2a", 0.378, 0.1388, 0.8442], ["H", "2a", 0.4518, 0.716, 0.4489], ["H", "2a", 0.4678, 0.7116, 0.2824], ["O", "2a", 0.0376, 0.436, 0.2184], ["O", "2a", 0.3943, 0.0809, 0.3072], ["O", "2a", 0.4687, 0.4101, 0.3702], ["N", "2a", 0.2588, 0.3943, 0.2811], ["Br", "2a", 0.3695, 0.6999, 0.9947]], "relaxed_in": "r²SCAN+rVV10", "starting_structure": "a measured one from the Crystallography Open Database"}, "values": {"electron_mass_mₑ": 5.4, "electron_masses_by_direction_mₑ": {"along b": 1.9, "at 2° from a": "over 50", "at 2° from the normal to the ab plane": "over 50"}, "electron_density_of_states_mass_mₑ": 9.6, "effective_density_of_conduction_states_at_300_K_per_cm3": 7.5e+20, "conduction_bottom_at": "zone-boundary point k = (0, 0.5, 0)", "distance_to_the_next_conduction_band_eV": 0.0, "hole_mass_mₑ": 5.0, "hole_masses_by_direction_mₑ": {"along b": 2.2, "at 3° from a": 8.1, "at 3° from the normal to the ab plane": "over 50"}, "hole_density_of_states_mass_mₑ": 4.8, "effective_density_of_valence_states_at_300_K_per_cm3": 2.6e+20, "valence_top_at": "Γ", "distance_to_the_next_valence_band_eV": 0.01}, "ground_state": {"method": "r²SCAN+rVV10", "program": "dft", "energy_above_hull_meV_per_atom": 182, "magnetic_order": "none"}, "notes_on_the_results": {"notes": ["Electrons, whose edge lies at the zone-boundary point k = (0, 0.5, 0): 1.87 mₑ along b, 55 at 2° from a and 180 at 2° from the normal to the ab plane, with a harmonic mean of 5.37. Their density-of-states mass, with all bands and valleys, is 9.65 mₑ. Two bands meet at the edge, to within 5 meV.", "Holes, whose edge lies at Γ: 2.16 mₑ along b, 8.07 at 3° from a and 71 at 3° from the normal to the ab plane, with a harmonic mean of 5.00. Their density-of-states mass, with all bands and valleys, is 4.78 mₑ. At the edge's own wavevector, the next band lies 0.19 eV lower. Among the states within 0.1 eV of the edge, that vertical distance falls to about 0.01 eV.", "The remaining notes are on the crystal's structure and ground state.", "Its volume ends 6% smaller than in the measured structure from which it began. The calculation leaves out thermal and zero-point expansion."], "on_the_method": {"known_error": "We have no test on crystals of molecules or on bands as narrow as its electrons' and holes', whose masses depend strongly on the functional, and whose real carriers often hop as small polarons."}}, "run_times": {"this_property": ["r²SCAN+rVV10 single point with band energies, 6 runs (70 atoms, 18 k-points): from 17 s (bands at 30 k-points) to 2.5 min (bands at 320 k-points) on 16 vCPUs (AMD EPYC), summing to 7.3 min.", "BoltzTraP2, band interpolation and Boltzmann transport (70 atoms, 6 bands, 455 irreducible k-points): 4 s on 4 vCPUs (AMD EPYC).", "Together these used 2.0 vCPU-hours."]}}